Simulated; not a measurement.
{"fragment": "Ru(C2H5)Cp(CO)2", "formula": "RuC9H10O2", "covered_by": "NH*, 6 in the cell, or 3.8 a nm²", "abbreviations": {"Cp": "cyclopentadienyl, C5H5"}, "face": "Ru(0001)", "about": "Part of a network of reactions for the thermal atomic layer deposition of Ru on itself. The slab was cut from the crystal at rev-vdW-DF2's lattice (a = 2.711, c = 4.276 Å), and is 6.4 Å thick, with its lowest 50% of atoms held. In rev-vdW-DF2's tests of this slab with Cl, CO and an adatom, a finer k-mesh than the energies' moved an energy of adsorption by up to 0.01 eV (0.5%), a wider cell (where the site was the same) by 0.01 eV (0.6%), and more held layers by 0.07 eV (3.3%), where the percentages are of those energies' mean size.", "method": "Plane-wave PAW DFT in our DFT code. rev-vdW-DF2 made the structures and vibrations, from starts that learned potentials proposed, and r²SCAN+rVV10, optB88-vdW and RPBE are single points on those structures. optB88-vdW is close kin to rev-vdW-DF2, so their agreement shows little. RPBE has no dispersion, so it binds large fragments too weakly, to the slab and to each other. A star marks what is adsorbed. Energies are electronic, with no zero-point energy unless they say so. PET-MAD ran with D3 dispersion. The slab is Ru100, with its lowest 50 atoms held, in a cell of 1.59 nm² by 27.5 Å, with a dipole correction. Its k-mesh is 2×2 shifted for structures and 3×3 shifted for energies, which are extrapolated from a Gaussian smearing of 0.2 eV. Each energy had a search for lower electronic states. rev-vdW-DF2's also tested for a magnet, and the other methods have spin only where it found one. In a bond or a structure the slab's atoms are marked (s) and the layer's (l), and z is from the slab's highest atom under the layer alone. Atoms count as bonded within 1.22 times the sum of their covalent radii plus 0.1 Å, and hollows of different stacking aren't told apart. Wavenumbers are with the slab held still, so by the reduced mass the stretch of a bond to one of its atoms is too low, by up to about half where that atom is much the lighter. The layer is held still too, so the stretch of a heavy atom's bond to one of its light atoms can be several times too low. The layer's copies are spectators, and whatever the equation names is added to them. Every structure has that same count, which stay whole on the slab but are arranged anew, and its energy is taken against the layer alone, as its own search arranged it, which needn't be the lowest way. What is added can squeeze the spectators into the rest of a small cell, which can cost more than on a wide face at this coverage. Only a metal atom that is added, bare or in a complex, may bond to spectators, and not if one of its ligands is their like. Any other bond to one counts as another species, and so as another step. Whether such a layer would form, or last at a process's temperature, isn't tested here.", "the_layer_alone_in_rev-vdW-DF2": {"copies_by_their_bonds": {"N to 3 Ru": 6}}, "known_errors": ["Against 9 binding energies of H, O and small molecules on Ru, Rh and Ir, derived from measurements, the mean absolute error was 0.33 eV (29% of the mean size) in rev-vdW-DF2, 0.49 (43%) in r²SCAN+rVV10, 0.33 (29%) in optB88-vdW and 0.29 (25%) in RPBE. In rev-vdW-DF2, all of them were too strong. RPBE's error is mostly that of NH₃ and two alkanes, which it binds too weakly or not at all. In rev-vdW-DF2, 7 differences between them of over 0.2 eV (0.61 on average) were 25% off, and 100% had the right sign. So rev-vdW-DF2 missed our pass mark (0.2 eV and 25%, with differences under 50% off and 85% right in sign). Trends between faces are barely tested. No measured case had a halogen, a precursor or a large ligand, or was on Mo or a compound.", "In all 26 whole reactions that were checked against tabulated enthalpies (of metal halides, carbonyls and RuO₄), all four methods put the way from the gaseous precursor to the film too far uphill, by a mean 1.6 to 1.9 eV a molecule (47% to 57% of the mean size). Their spread doesn't show this error, and how it's shared among the steps is unknown.", "That check is of clean faces. Among spectators only two values were checked, water's binding among O on Ru and CO's barrier to burning among O on Rh (with 0.44 of a layer, against the measured 0.5), and the mean absolute error was 0.18 eV (20% of the mean size) in rev-vdW-DF2, 0.33 (37%) in r²SCAN+rVV10, 0.18 (21%) in optB88-vdW and 0.27 (30%) in RPBE. These are too few for a pass.", "A lower arrangement may exist. A fragment that is no step's reactant has seldom had such a start.", "Of 161 random states and tops on covered faces, a search twice as long from another seed found one lower by over 0.1 eV for 29 (18%), by 1.12 eV at most, and only a higher one for 25. It found one for 1 of the 2 that had none.", "In 14 random cases with no spin in the narrower cells, VASP's r²SCAN+rVV10 gave the saddles' heights over their two ends within 0.008 eV of this program's on average (1.0% of their mean size), and 0.04 eV at worst."], "search": "The learned potential PET-MAD relaxed 56 starts, and then 32 changes to the lowest. The starts brought the free molecule down onto the layer or into a hole in it, or took its poses from the clean face, so a lower form may lie behind a barrier. Another learned potential relaxed the lowest again. DFT relaxed 5 of the proposed structures.", "reaction": "Ru(C2H5)Cp(CO)2(g) → Ru(C2H5)Cp(CO)2*", "its_energy_eV": {"covered": {"rev-vdW-DF2": -2.34, "r²SCAN+rVV10": -2.76, "optB88-vdW": -2.25, "RPBE": 0.29, "range": "3.05 eV, 160% of their mean size (0.51 eV without RPBE)", "signs": "differ, but only by RPBE's"}, "clean": {"rev-vdW-DF2": -2.81, "r²SCAN+rVV10": -3.31, "optB88-vdW": -2.64, "RPBE": -0.34}}, "rise_from_the_clean_face_eV": {"rev-vdW-DF2": 0.47, "r²SCAN+rVV10": 0.56, "optB88-vdW": 0.4, "RPBE": 0.64, "range": "0.24 eV, 46% of their mean size (0.16 eV without RPBE)", "signs": "agree"}, "entrance": "PET-MAD pressed the molecule through the layer onto the slab and lifted it off in several ways, and DFT relaxed only the highest point of the lowest one or two, with the height of its centre held and springs that keep its bonds from stretching far, which can raise it. A point whose layer then moved by over 0.8 Å is passed over, so the easiest way in may be lower. It lay 3.7 Å from the slab, and at -0.41 eV against the free molecule in rev-vdW-DF2. So no clear barrier over the gas was seen, but the potential may hide one further in.", "in_rev-vdW-DF2": {"bonded": "Ru to 2 Ru; C to 3 Ru; O to 1 Ru (×2); C to 2 Ru", "bonded_on_the_clean_face": "Ru to 3 Ru; C to 3 Ru (×2); O to 1 Ru (×2)", "bonds_to_the_slab_Å": {"Ru1–Ru(s)": [2.78, 2.82], "C19–Ru(s)": [2.09, 2.11, 2.5], "O20–Ru(s)": [2.22], "C21–Ru(s)": [2.01, 2.42], "O22–Ru(s)": [2.24]}, "own_bonds_Å": {"Ru1–C2": 2.21, "C2–C5": 1.52, "Ru1–C9": 2.26, "Ru1–C11": 2.24, "C9–C11": 1.43, "Ru1–C13": 2.27, "C11–C13": 1.43, "Ru1–C15": 2.31, "C13–C15": 1.42, "Ru1–C17": 2.32, "C9–C17": 1.44, "C15–C17": 1.43, "Ru1–C19": 2.12, "C19–O20": 1.27, "Ru1–C21": 2.01, "C21–O22": 1.24}, "bader_charge_e": -0.92, "bader_charges_e": {"Ru1": 0.68, "C2": -0.13, "C5": 0.03, "C9": -0.1, "C11": -0.1, "C13": -0.08, "C15": -0.09, "C17": -0.11, "C19": 0.36, "O20": -1.08, "C21": 0.48, "O22": -1.11}, "work_function_eV": {"the_layer_alone": 4.18, "with_it": 3.81}, "wavenumbers_cm-1": "52 65 67 81 113 120 134 163 169 197 202 252 267 280 294 304 305 313 338 383 411 437 456 501 565 571 596 681 779 805 814 818 833 882 900 926 943 991 1001 1006 1044 1052 1110 1135 1206 1245 1273 1334 1350 1353 1407 1411 1415 1427 1434 1470 2900 2926 2960 2974 2994 3112 3127 3144 3152 3164", "to_the_nearest_spectators_Å": ["H10–N(l) 2.86", "C19–N(l) 2.87", "O22–N(l) 3.33"], "structure_Å": "Ru1 0.00 0.00 2.36; C2 2.03 -0.32 3.18; H3 2.72 -0.10 2.35; H4 2.14 0.47 3.93; C5 2.35 -1.69 3.74; H6 2.42 -2.44 2.93; H7 1.61 -2.06 4.47; H8 3.33 -1.67 4.25; C9 -1.66 1.28 3.21; H10 -2.01 2.16 2.67; C11 -0.57 1.25 4.13; H12 0.05 2.09 4.41; C13 -0.44 -0.10 4.58; H14 0.31 -0.46 5.29; C15 -1.43 -0.89 3.94; H16 -1.55 -1.97 4.04; C17 -2.20 -0.04 3.10; H18 -3.05 -0.35 2.49; C19 0.97 1.66 1.45; O20 0.99 2.82 1.97; C21 0.18 -1.86 1.62; O22 -0.09 -2.99 2.05; Ru(s) -0.38 1.23 -0.10; Ru(s) 1.04 -1.09 -0.03; Ru(s) 2.37 1.23 -0.04; Ru(s) 1.01 3.60 -0.12; Ru(s) -0.33 -3.44 -0.13; N(l) -4.42 2.01 1.14; N(l) 3.80 2.06 1.14; N(l) 2.38 -5.01 1.10"}, "run_times": ["a search for a fragment's layers with the learned potential PET-MAD (162 atoms): 2,599 s on 16 vCPUs (AMD EPYC).", "anneals by molecular dynamics, and relaxations with a learned potential, and not DFT (112 atoms): 93 s on one shared H100.", "relaxations with a learned potential, and not DFT, 2 runs (112 to 134 atoms): 1 s each on one shared H100.", "rev-vdW-DF2 relaxation of a slab in our DFT code, 9 runs (112 to 134 atoms): 84 to 1,901 s each on 16 vCPUs (AMD EPYC, Intel Xeon).", "rev-vdW-DF2 single point on a slab in our DFT code, with a search for lower electronic states, 6 runs (112 to 134 atoms): 53 to 3,701 s each on 16 vCPUs (AMD EPYC, Intel Xeon).", "a search for a fragment's poses with the learned potential PET-MAD (122 atoms): 853 s on 16 vCPUs (AMD EPYC).", "a search for a fragment's poses among spectators with the learned potential PET-MAD (134 atoms): 1,417 s on 16 vCPUs (AMD EPYC).", "r²SCAN+rVV10 single point on a slab in our DFT code, with a search for lower electronic states, 4 runs (112 to 134 atoms): 317 to 797 s each on 16 vCPUs (AMD EPYC).", "optB88-vdW single point on a slab in our DFT code, with a search for lower electronic states, 4 runs (112 to 134 atoms): 140 to 180 s each on 16 vCPUs (AMD EPYC, Intel Xeon).", "RPBE single point on a slab in our DFT code, with a search for lower electronic states, 4 runs (112 to 134 atoms): 80 to 157 s each on 16 vCPUs (AMD EPYC).", "rev-vdW-DF2 force constants of an adsorbate by finite differences in our DFT code, 4 runs (134 atoms): 1,367 to 2,189 s each on 16 vCPUs (AMD EPYC, Intel Xeon).", "rev-vdW-DF2 relaxation with a molecule's height held in our DFT code, with the learned potential PET-MAD choosing the steps, 2 runs (134 atoms): 448 to 1,313 s each on 16 vCPUs (AMD EPYC, Intel Xeon).", "a run of our DFT code that needed more memory (134 atoms): 335 s on 16 vCPUs (AMD EPYC).", "rev-vdW-DF2 single point on a slab in our DFT code, with a search for lower electronic states (134 atoms): 508 s on 32 vCPUs (AMD EPYC)."]}